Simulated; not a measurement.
{"series": "The Ni–Si system", "what_changes": "the share of Si, and with it the structure", "about": "These values are gathered from the members' own records, and the series may have further members that aren't given here. A pair of members is compared in the methods that have both. The methods disagree on it if two put it in opposite orders, each by more than any stated margin, and it's otherwise too close to tell if one is within that margin. Signs are counted likewise. A percentage is null where the mean size is within the margin. Agreement between methods doesn't show that they're right.", "quantities": [{"quantity": "the mean ρλ at 295 K, in 1e-16 Ω m²", "methods_and_checks": ["Plane-wave PAW DFT in our DFT code, on perfect crystals, each at its functional's own 0 K lattice."], "members": [{"member": "Cu (fcc), as the reference", "r²SCAN": 6.57, "PBEsol": 6.52, "RPBE": 6.92, "r²SCAN with spin–orbit coupling": 6.58, "LAK": 6.59, "TASK": 6.57, "HSE06": 6.58, "r²SCAN in VASP": 6.57}, {"member": "Ni (fcc)"}, {"member": "Ni3Si (L12)", "note": "In HSE06 the program warned of a possible lower state, with a gap or unpaired spins, though true metals can get that warning too. A search of the primitive cell found one 44 meV an atom lower, with moments of up to 0.67 µB. All other HSE06 values here are of the higher state. In HSE06 the lower one's mean ρλ is 12.1e-16 Ω m², or 0.372 times the higher one's. Hybrids tend to overstate metals' magnetism, and no finer mesh was tried, so the real crystal may have no such state.", "r²SCAN": 24.1, "PBEsol": 26.3, "RPBE": 27.4, "r²SCAN with spin–orbit coupling": 24.5, "LAK": 21.9, "TASK": 25.6, "HSE06": 32.6}, {"member": "Ni2Si (δ phase)", "note": "In HSE06 the program warned of a possible lower state, with a gap or unpaired spins, though true metals can get that warning too. A search of the primitive cell found none.", "r²SCAN": 11.5, "PBEsol": 11.3, "RPBE": 12.0, "r²SCAN with spin–orbit coupling": 11.6, "LAK": 11.7, "TASK": 11.3, "HSE06": 11.9}, {"member": "NiSi (MnP type)", "r²SCAN": 12.6, "PBEsol": 12.6, "RPBE": 12.6, "r²SCAN with spin–orbit coupling": 12.6, "LAK": 12.6, "TASK": 12.7, "HSE06": 12.5}, {"member": "NiSi2 (fluorite)", "r²SCAN": 13.8, "PBEsol": 12.9, "RPBE": 12.6, "r²SCAN with spin–orbit coupling": 13.8, "LAK": 14.3, "TASK": 15.4, "HSE06": 13.9}]}, {"quantity": "the bulk's mean phonon-limited resistivity at 295 K, in µΩ cm", "methods_and_checks": [{"for": ["Cu (fcc), as the reference", "Ni (fcc)"], "about": "Plane-wave PAW DFT in our DFT code, on perfect crystals, each at its functional's own 0 K lattice. The linearised Boltzmann equation was solved with harmonic phonons and their couplings from density-functional perturbation theory. It leaves out thermal expansion, anharmonicity, defects, and scattering by other electrons or by spins. A mean resistivity is that of the mean conductivity. A mean free path is the Fermi surface's ρλ over the resistivity, unless it's weighted by the current. This method passed its lab check on elemental metals. At room temperature the main method differed from the measured phonon-limited resistivities of 7 nonmagnetic cubic metals by 8% on average (6 too low), and gave no value for one hexagonal one. In the one magnet, whose scattering by spins it leaves out, it was 55% too low. It differed from less certain values for Ru by 13% on average (all too low)."}, {"for": ["Ni3Si (L12)", "Ni2Si (δ phase)", "NiSi (MnP type)", "NiSi2 (fluorite)"], "about": "Plane-wave PAW DFT in our DFT code, on perfect crystals, each at its functional's own 0 K lattice. The linearised Boltzmann equation was solved with harmonic phonons and their couplings from density-functional perturbation theory. It leaves out thermal expansion, anharmonicity, defects, and scattering by other electrons or by spins. A mean resistivity is that of the mean conductivity. A mean free path is the Fermi surface's ρλ over the resistivity, unless it's weighted by the current. This method missed its lab check. At room temperature the main method differed from the measured phonon-limited resistivities of 10 compounds by a factor of 1.6 on average (7 too low). Studies of one compound can differ by 70%. It differed from 16 less certain values, most of which include defects' resistance, by a factor of 1.9 on average (15 too low)."}], "members": [{"member": "Cu (fcc), as the reference", "r²SCAN": 1.66, "PBEsol": 1.62, "RPBE": 1.87}, {"member": "Ni (fcc)"}, {"member": "Ni3Si (L12)", "r²SCAN": 35.2, "PBEsol": 34.7, "RPBE": 43.3}, {"member": "Ni2Si (δ phase)", "r²SCAN": 17.9, "PBEsol": 17.3, "RPBE": 20.9}, {"member": "NiSi (MnP type)", "r²SCAN": 9.12, "PBEsol": 8.64, "RPBE": 10.2}, {"member": "NiSi2 (fluorite)", "r²SCAN": 11.4, "PBEsol": 10.8, "RPBE": 11.5}]}, {"quantity": "the mean resistivity of a 10 nm square line with diffuse walls at 295 K, in µΩ cm", "methods_and_checks": ["Plane-wave PAW DFT in our DFT code, on perfect crystals, each at its functional's own 0 K lattice. Each film or square line is a flawless single crystal at 295 K, with the bulk's bands, and with walls that are assumed to scatter every electron diffusely. Grain boundaries, liners, surface states and confinement are left out, so the narrowest widths only show that model's limit. It's solved in the relaxation-time approximation, in which each state takes the transport time of the nearest patch of the Fermi surface in the bulk's full Boltzmann solution for scattering by phonons. A mean is over 192 evenly spread orientations, as for long grains in series. This model passed its lab check on elemental metals' films. With diffuse faces the main method differed from 16 measured rises in resistivity of thin single-crystal films, of 6 elemental metals and nearly all from one laboratory, by 39% on average (12 too low), where our limit for passing is 50%, and gave about half of the one magnet's. It differed from 12 less certain values by a factor of 1.5 on average. An earlier study of this model missed a stricter limit on more films. Lines are unchecked. No compound has a firm check."], "members": [{"member": "Cu (fcc), as the reference", "r²SCAN": 8.12, "PBEsol": 8.03, "RPBE": 8.68}, {"member": "Ni (fcc)"}, {"member": "Ni3Si (L12)", "r²SCAN": 61.5, "PBEsol": 64.3, "RPBE": 75.4}, {"member": "Ni2Si (δ phase)", "r²SCAN": 29.7, "PBEsol": 28.9, "RPBE": 33.4}, {"member": "NiSi (MnP type)", "r²SCAN": 21.7, "PBEsol": 21.3, "RPBE": 22.9}, {"member": "NiSi2 (fluorite)", "r²SCAN": 25.9, "PBEsol": 24.2, "RPBE": 24.3}]}]}